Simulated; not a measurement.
{"formula": "C4H11Br2N", "space_group": "Pnma", "property": "effective masses", "method": {"name": "r²SCAN+rVV10 without spin–orbit coupling or phonons, as the bare bands' conductivity masses, averaged over each edge's carriers at 300 K", "program": "The DFT code and BoltzTraP2 26.3.1"}, "notes": ["A carrier's mass is the harmonic mean over directions.", "The distance to the next band is the least at one k-point, among the states within 0.1 eV of the edge.", "Coordinates of k are in the reciprocal axes of the conventional cell.", "The remaining notes are on the crystal's structure and ground state.", "In a crystal of molecules, the gap in r²SCAN+rVV10 was typically 35 to 45% narrower than by G₀W₀ in our tests."], "caution": "Some of these results are doubtful; see the notes after them.", "values": {"electron_mass_mₑ": 2.5, "electron_masses_by_direction_mₑ": {"along a": 1.3, "along b": 3.9, "along c": 6.0}, "electron_density_of_states_mass_mₑ": 4.5, "effective_density_of_conduction_states_at_300_K_per_cm3": 2.4e+20, "conduction_bottom_at": "near k = (0, 0, 0.27)", "distance_to_the_next_conduction_band_eV": 0.0, "hole_mass_mₑ": 10, "hole_masses_by_direction_mₑ": {"along b": 7.0, "along a": 12, "along c": 14}, "hole_density_of_states_mass_mₑ": 9.5, "effective_density_of_valence_states_at_300_K_per_cm3": 7.4e+20, "valence_top_at": "Γ", "distance_to_the_next_valence_band_eV": 0.0}, "structure": {"cell": {"a": 19.437, "b": 6.913, "c": 5.617}, "sites": [["C", "4c", 0.0408, 0.25, 0.1443], ["C", "4c", 0.1631, 0.25, 0.1861], ["C", "8d", 0.1092, 0.0738, 0.8505], ["H", "4c", -0.0013, 0.25, 0.0158], ["H", "8d", 0.0397, 0.1199, 0.2537], ["H", "8d", 0.0649, 0.079, 0.7325], ["H", "8d", 0.1073, 0.5535, 0.9647], ["H", "8d", 0.1567, 0.0754, 0.7484], ["H", "8d", 0.1577, 0.1184, 0.2912], ["N", "4c", 0.1069, 0.25, 0.0046], ["Br", "4c", 0.2552, 0.25, 0.0503], ["Br", "4c", 0.4179, 0.25, 0.884]], "relaxed_in": "r²SCAN+rVV10", "starting_structure": "a measured one from the Crystallography Open Database"}, "ground_state": {"method": "r²SCAN+rVV10", "program": "dft", "energy_above_hull_meV_per_atom": 135, "magnetic_order": "none"}, "notes_on_the_results": {"notes": ["The conduction band comes within 0.02 eV of its bottom at Γ too."], "on_the_method": {"known_error": "We have no test on crystals of molecules or on bands as narrow as its holes', whose masses depend strongly on the functional, and whose real carriers often hop as small polarons."}}, "run_times": {"this_property": ["r²SCAN+rVV10 single point with band energies, 7 runs (72 atoms, 12 k-points): from 9 s (bands at 1 k-point) to 2.1 min (bands at 248 k-points) on 16 vCPUs, summing to 7.2 min.", "BoltzTraP2, band interpolation and Boltzmann transport (72 atoms, 17 bands, 481 irreducible k-points): 11 s on 4 vCPUs (Intel Xeon).", "Together these used 1.9 vCPU-hours."]}}